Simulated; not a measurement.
{"formula": "Sc3CS2", "space_group": "C2/m", "property": "relaxed structure and formation energy", "method": {"name": "r²SCAN", "program": "dft", "known_error": "On compounds other than oxides and halides in our tests, it missed measured formation enthalpies by 0.06 eV per atom and volumes by 1.6% on average. Its competing phases and elements may have used any of our builds. Put on one zero, their energies agreed within 0.13 meV per atom in nine of ten, but about one magnetic run in fifty ended in another state."}, "notes": ["A learned potential took the relaxation's first steps, and DFT finished it. No distortion of lower symmetry was looked for, except any that an order of spins or orbitals brings, so the crystal may be unstable against one.", "The hull is built from a list of measured and predicted phases of these elements, in the same method. Most of those were relaxed by a learned potential and then loosely by DFT, which in a few left the potential's cell as it was.", "In our tests the cohesive energies of 22 transition metals missed by 0.4 eV per atom on average, and a compound carries its elements' errors in proportion.", "The states at the Fermi level are averaged over about 0.1 eV.", "A label such as Sc1 counts that element's sites, in the structure's order.", "The formation energy is relative to hcp Sc (ferromagnetic in r²SCAN, unlike the real metal; the moments lower that metal by about 40 meV per Sc atom), graphite and orthorhombic S₈."], "caution": "Some of these results are doubtful; see the notes after them.", "structure": {"cell": {"a": 6.132, "b": 10.614, "c": 6.268, "beta": 109.12}, "sites": [["Sc", "4i", 0.2889, 0, 0.7847], ["Sc", "8j", 0.2466, 0.3194, 0.7825], ["C", "4g", 0, 0.3328, 0], ["S", "2a", 0, 0, 0], ["S", "2d", 0, 0.5, 0.5], ["S", "4h", 0, 0.1606, 0.5]], "relaxed_in": "r²SCAN", "before_relaxation": {"source": "a guess, made by putting other elements into another crystal's structure, and relaxing or resizing it with learned potentials", "space_group": "C2/m", "cell": {"a": 6.137, "b": 10.617, "c": 6.287, "beta": 108.99}, "sites": [["Sc", "4i", 0.2907, 0, 0.7878], ["Sc", "8j", 0.2479, 0.3191, 0.7854], ["C", "4g", 0, 0.3329, 0], ["S", "2a", 0, 0, 0], ["S", "2d", 0, 0.5, 0.5], ["S", "4h", 0, 0.1611, 0.5]]}}, "values": {"formation_energy_eV_per_atom": -1.777, "energy_above_hull_meV_per_atom": 0, "cohesive_energy_eV_per_atom": 6.04, "band_gap_eV": 0.0, "states_at_fermi_level_per_eV_per_atom": 0.31, "unenhanced_sommerfeld_coefficient_mJ_per_K2_per_mol_of_atoms": 0.72, "density_g_per_cm3": 3.64, "volume_Å3_per_atom": 16.06, "magnetic_order": "none", "dimensions_of_bonding": 3, "is_polar": false, "nearest_neighbours_Å": {"Sc–C": 2.34, "Sc–S": 2.52}, "neighbours": {"Sc1": "2 C at 2.35 Å, 4 S (1 at 2.52, 1 at 2.55 and 2 at 2.68 Å) and 7 Sc (1 at 3.07, 2 at 3.39 and 4 at 3.40 Å) [ScC₂S₄ octahedron, angles 79 to 98°]", "Sc2": "2 C at 2.34 and 2.35 Å, 4 S at 2.55 to 2.72 Å and 7 Sc (1 at 3.09, 1 at 3.39 and 5 at 3.40 Å) [ScC₂S₄ octahedron, angles 81 to 98°]", "C": "6 Sc (2 at 2.34 and 4 at 2.35 Å)", "S1": "6 Sc (2 at 2.55 and 4 at 2.56 Å)", "S2": "6 Sc (2 at 2.52 and 4 at 2.71 Å)", "S3": "6 Sc (2 at 2.55, 2 at 2.68 and 2 at 2.72 Å)"}, "lowest_mixture_of_other_formulas": [{"formula": "Sc2CS", "space_group": "R-3m", "share_of_atoms": 0.5, "formation_energy_eV_per_atom": -1.551, "structure_is_from": "Alexandria"}, {"formula": "Sc6CS5", "space_group": "C2/m", "share_of_atoms": 0.5, "formation_energy_eV_per_atom": -1.96, "structure_is_from": "Alexandria"}], "energy_above_that_mixture_meV_per_atom": -21}, "notes_on_the_results": {"notes": ["Through its 2 C and 4 S, each Sc shares edges with 12 Sc, and corners with 6 Sc (Sc–C/S–Sc 171 to 180°).", "Learned potentials relaxed some other structures of this formula and put them higher, and DFT didn't calculate them, so one may still be lower. The nearest is in space group Immm, and is estimated to lie about 40 meV per atom higher.", "The relaxed crystal is itself among the listed phases, one built by analogy with a form of Sc₆C₂OS₃.", "No lower state came from starting with parallel spins."]}, "run_times": {"relaxation_and_ground_state": ["The learned potential PET-MAD, first guess at the structure, which DFT may not use (12 atoms): 15 s on 4 vCPUs (Intel Xeon).", "r²SCAN single point, 2 runs (12 atoms): 9 s (60 k-points, spin-polarised) and 15 s (192 k-points, light settings) on 4 vCPUs (AMD EPYC).", "r²SCAN single point, 3 runs (12 atoms): from 8 s (192 k-points, spin-polarised, light settings) to 12 s (8×8×8 k-mesh) on 16 vCPUs (AMD EPYC), summing to 29 s.", "r²SCAN relaxation (12 atoms, 6×6×6 k-mesh, 5 steps): 11 s on 16 vCPUs (AMD EPYC).", "r²SCAN single point with band energies (12 atoms, 252 k-points, bands at 366 k-points): 18 s on 16 vCPUs (AMD EPYC).", "Together these used 18 vCPU-minutes."]}}